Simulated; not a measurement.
{"formula": "Ba3Sr4Sn4", "space_group": "Immm", "property": "refractive index and optical absorption", "method": {"name": "r²SCAN by independent particles, moved to HSE06's gap, without excitons, local fields, phonons or spin–orbit coupling", "program": "dft", "known_error": "In our tests on 54 crystals with direct gaps over 1.2 eV, it missed the refractive index measured below the gap by 3% on average, while Abbe numbers were about a quarter too high, and absorption near the edge was often only half the measured."}, "notes": ["Coordinates of k are in the reciprocal axes of the conventional cell."], "caution": "Some of these results are doubtful; see the notes after them.", "values": {"refractive_index_at_long_wavelengths": 3.68, "electronic_permittivity": 13.5, "refractive_index_at_589_nm": 4.47, "refractive_index_at_589_nm_by_polarisation": {"along a": 3.77, "along b": 5.09, "along c": 4.6}, "birefringence_at_long_wavelengths": 0.361, "birefringence_at_589_nm": 1.326, "abbe_number": null, "onset_of_direct_absorption_at_1_per_μm_eV": 0.55, "onset_above_band_gap_eV": 0.17, "onset_of_direct_absorption_at_10_per_μm_eV": 1.28, "direct_absorption_at_589_nm_per_μm": 51, "efficiency_of_an_ideal_solar_cell_0.5_μm_thick_by_direct_absorption_percent": 7.4}, "structure": {"cell": {"a": 5.522, "b": 8.72, "c": 18.664}, "sites": [["Ba", "2a", 0, 0, 0], ["Ba", "4j", 0.5, 0, 0.3961], ["Sr", "8l", 0, 0.2856, 0.3262], ["Sn", "4h", 0, 0.1749, 0.5], ["Sn", "4i", 0, 0, 0.2065]], "relaxed_in": "r²SCAN", "starting_structure": "a calculated one from the Alexandria database"}, "ground_state": {"method": "r²SCAN", "program": "dft", "energy_above_hull_meV_per_atom": 47, "magnetic_order": "none"}, "notes_on_the_results": {"notes": ["Every transition is moved up by 0.16 eV, which makes the least direct gap 0.54 eV, as in HSE06. The band gap in HSE06 is 0.38 eV, and without phonons nothing is absorbed between the two.", "The transition across r²SCAN's least direct gap, at the zone-boundary point k = (0, 0.5, 0.5), is weak: its Kane energy 2|p|²/m is 0.28 eV, as a mean over polarisations (0.00 along a, 0.62 along b and 0.21 along c). The first transition at that point whose mean Kane energy is 1 eV or more lies 0.86 eV higher.", "Some polarisation reaches 1 per μm at 0.54 eV, and each has done so by 0.86 eV. But they don't all reach it at once until 1.13 eV. By axis, it is first reached at 0.85 eV along a, 0.54 eV along b and 0.55 eV along c.", "Up to 8 eV, the mean ε₂, smoothed by 0.1 eV, has peaks of 21 at 2.2 eV and 3.7 at 6.0 eV.", "Light of 589 nm lies above the direct gap, so the index there is the real part of a complex one, which we haven't tested and which can change fast with the wavelength. The mean index doesn't rise from 656 nm to 486, where it is 4.46 and 2.98, so it has no Abbe number.", "Sunlight (AM1.5G) offers 67.1 mA/cm² above the band gap of 0.38 eV, of which a film 500 nm thick on a mirror, with no reflection at its front, absorbs 57.7 by direct transitions. With only the radiative loss of a perfect absorber with that gap, a film's efficiency would be 7.4%.", "Spin–orbit coupling, which is left out, narrows the least direct gap by 0.06 eV, and may move the onsets by as much.", "The onsets share the error of HSE06's gap. In our tests on 27 semiconductors to which it gave under 1 eV, HSE06 missed the measured gap by 0.2 eV on average.", "The remaining notes are on the crystal's structure and ground state.", "In r²SCAN, a gap as narrow as this crystal's is often half the real one, or less."]}, "run_times": {"this_property": ["HSE06 single point with band energies, 2 runs (11 atoms, 45 k-points): 29 s (bands at 5 k-points) and 38 s (bands at 6 k-points) on 16 vCPUs (AMD EPYC).", "r²SCAN single point with independent-particle optics (11 atoms, 80 k-points, 173 bands, k·p interpolation between the k-points): 82 s on 4 vCPUs (AMD EPYC).", "r²SCAN single point with independent-particle optics (11 atoms, 80 k-points, 1 k-point for the optics, 51 empty bands): 28 s on 4 vCPUs (AMD EPYC).", "Together these used 25 vCPU-minutes."]}}